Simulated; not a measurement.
{"formula": "IrAuSb4", "space_group": "P2_1/c", "property": "plasma frequency and Fermi velocity", "method": {"name": "r²SCAN", "program": "The DFT code and BoltzTraP2 26.3.1", "known_error": "In our tests on 28 metals, its plasma frequencies missed the measured ones by 13% in the median and were mostly too high, most of all in the magnets Fe and FeSn, at 1.7 and 2.6 times the measured."}, "notes": ["BoltzTraP2 interpolated the bands from 550 irreducible k-points. The sums over the Fermi surface are at 300 K, without spin–orbit coupling. The plasma frequency is Drude's, unscreened. All electrons are taken to have one mean free path λ, which isn't calculated. Correlations that make electrons heavier are left out."], "structure": {"cell": {"a": 6.564, "b": 6.55, "c": 6.555, "beta": 90.52}, "sites": [["Ir", "2a", 0, 0, 0], ["Au", "2d", 0.5, 0, 0.5], ["Sb", "4e", 0.1111, 0.1297, 0.6318], ["Sb", "4e", 0.3645, 0.6195, 0.6156]], "relaxed_in": "r²SCAN", "starting_structure": "a calculated one from the Alexandria database"}, "values": {"plasma_frequency_eV": 2.02, "rms_fermi_velocity_1e5_m_per_s": 4.64, "resistivity_times_mean_free_path_1e-16_ohm_m2": 61.1, "lowest_plasma_frequency_eV": 1.8, "highest_plasma_frequency_eV": 2.15, "resistivity_times_mean_free_path_along_best_axis_1e-16_ohm_m2": 54.9, "resistivity_times_mean_free_path_along_worst_axis_1e-16_ohm_m2": 71.4}, "ground_state": {"method": "r²SCAN", "program": "dft", "energy_above_hull_meV_per_atom": 27, "magnetic_order": "none"}, "notes_on_the_results": {"notes": ["The plasma frequency is 2.15 eV along b, 2.08 at 19° from the normal to the ab plane and 1.80 at 19° from a, with a root mean square of 2.02. On their own k-mesh, these sums have 0.17 states per eV and atom at the Fermi level.", "The resistivity times λ is 54.9 × 10⁻¹⁶ Ω m² along b, 59.3 at 6° from the normal to the ab plane and 71.4 at 6° from a, with a harmonic mean of 61.1."]}, "run_times": {"this_property": ["r²SCAN single point with band energies, 5 runs (12 atoms, 150 k-points): from 12 s (bands at 78 k-points) to 33 s (bands at 320 k-points) on 16 vCPUs (AMD EPYC), summing to 1.9 min.", "BoltzTraP2, band interpolation and Boltzmann transport, 3 runs (12 atoms, 7 bands): from 3 s (78 irreducible k-points) to 5 s (550 irreducible k-points) on 4 vCPUs (AMD EPYC), summing to 11 s.", "Together these used 31 vCPU-minutes."]}}